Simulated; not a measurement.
{"formula": "LaAg2Sn", "space_group": "P6_3/mmc", "property": "relaxed structure and formation energy", "method": {"name": "r²SCAN", "program": "dft", "known_error": "On alloys and other crystals with few anions or none in our tests, it missed measured formation enthalpies by 0.05 eV per atom and volumes by 1.5% on average. Its competing phases and elements may have used any of our builds. Put on one zero, their energies agreed within 0.13 meV per atom in nine of ten, but about one magnetic run in fifty ended in another state."}, "notes": ["A learned potential took the relaxation's first steps, and DFT finished it. No distortion of lower symmetry was looked for, except any that an order of spins or orbitals brings, so the crystal may be unstable against one.", "The values with spin–orbit coupling rest on a further run, with no atom moved. All the others leave it out.", "The hull is built from a list of measured and predicted phases of these elements, in the same method. Most of those were relaxed by a learned potential and then loosely by DFT, which in a few left the potential's cell as it was.", "In our tests the cohesive energies of 22 transition metals missed by 0.4 eV per atom on average, and a compound carries its elements' errors in proportion.", "The states at the Fermi level are averaged over about 0.1 eV.", "The formation energy is relative to double hcp La, fcc Ag and grey Sn.", "r²SCAN puts grey tin, the reference for Sn, about 0.1 eV per atom too far below white tin, the metal (against the real difference in Mehl et al., arXiv:2010.07168). So a metal's formation energy can be about 0.1 eV too high for each Sn atom, as our fit to measured intermetallics also finds, with a wide scatter. That changes its energy above the hull only where elemental Sn is a competing phase."], "structure": {"cell": {"a": 4.814, "c": 9.629}, "sites": [["La", "2c", "1/3", "2/3", 0.25], ["Ag", "4f", "1/3", "2/3", 0.5942], ["Sn", "2a", 0, 0, 0]], "relaxed_in": "r²SCAN", "before_relaxation": {"source": "a calculated one from the Alexandria database", "space_group": "P6_3/mmc", "cell": {"a": 4.852, "c": 9.621}, "sites": [["La", "2c", "1/3", "2/3", 0.25], ["Ag", "4f", "1/3", "2/3", 0.5951], ["Sn", "2a", 0, 0, 0]]}}, "values": {"formation_energy_eV_per_atom": -0.435, "energy_above_hull_meV_per_atom": 107, "cohesive_energy_eV_per_atom": 3.67, "band_gap_eV": 0.0, "states_at_fermi_level_per_eV_per_atom": 0.81, "unenhanced_sommerfeld_coefficient_mJ_per_K2_per_mol_of_atoms": 1.9, "density_g_per_cm3": 8.13, "volume_Å3_per_atom": 24.16, "magnetic_order": "none", "formation_energy_with_spin_orbit_eV_per_atom": -0.437, "band_gap_with_spin_orbit_eV": 0.0, "states_at_fermi_level_with_spin_orbit_per_eV_per_atom": 0.8, "dimensions_of_bonding": 3, "is_polar": false, "nearest_neighbours_Å": {"Ag–Sn": 2.92, "La–Ag": 3.16}, "neighbours": {"La": "8 Ag (6 at 3.16 and 2 at 3.31 Å) and 6 Sn at 3.68 Å", "Ag": "3 Sn at 2.92 Å, 4 Ag (1 at 3.00 and 3 at 3.32 Å) and 4 La (3 at 3.16 and 1 at 3.31 Å)", "Sn": "6 Ag at 2.92 Å and 6 La at 3.68 Å"}, "lowest_mixture_of_other_formulas": [{"formula": "LaAgSn", "space_group": "P6_3mc", "share_of_atoms": 0.75, "formation_energy_eV_per_atom": -0.722, "structure_is_by_analogy": true}, {"formula": "Ag", "share_of_atoms": 0.25}], "energy_above_that_mixture_meV_per_atom": 107}, "notes_on_the_results": {"notes": ["Another structure of this formula, one from the Materials Project in space group Fm-3m, lies 23 meV per atom above the crystal.", "No lower state came from starting with parallel or opposed spins."]}, "run_times": {"relaxation_and_ground_state": ["The learned potential PET-MAD, first guess at the structure, which DFT may not use (8 atoms): 11 s on 4 vCPUs (AMD EPYC).", "r²SCAN single point, 7 runs (8 atoms): from 5 s (256 k-points, light settings) to 21 s (256 k-points, spin-polarised, light settings) on 4 vCPUs (Intel Xeon), summing to 93 s.", "r²SCAN single point, 3 runs (16 atoms, 128 k-points, spin-polarised, light settings): 8 to 14 s each on 16 vCPUs, summing to 31 s.", "r²SCAN relaxation (8 atoms, 256 k-points, 4 steps): 23 s on 4 vCPUs (Intel Xeon).", "r²SCAN relaxation (8 atoms, 500 k-points, 4 steps): 5 s on 16 vCPUs (AMD EPYC).", "r²SCAN single point with band energies (8 atoms, 256 k-points, bands at 114 k-points): 30 s on 4 vCPUs (Intel Xeon).", "r²SCAN single point with density of states (8 atoms, 108 k-points, 864-point k-mesh for the density of states): 13 s on 4 vCPUs (Intel Xeon).", "r²SCAN+SOC single point with density of states (8 atoms, 108 k-points, 864-point k-mesh for the density of states): 8 s on 16 vCPUs (AMD EPYC).", "Together these used 23 vCPU-minutes."]}}